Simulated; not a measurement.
{"step": "Ga–H + H′₂ → Ga–H′ + HH′", "site": "a dangling bond on Ga, backed by three As", "place": "1.2 Å into the In₀.₅Ga₀.₅As from interface 1, the upper (110) face of In₀.₅Ga₀.₅As under Al₂O₃", "stack": "Al₂O₃ on In₀.₅Ga₀.₅As(110)", "series": ["a molecule that takes the H off one passivated site (at H110, a dangling bond on Ga, backed by three As) in a stack of Al₂O₃ on In₀.₅Ga₀.₅As(110), by the molecule", "the step X–H + H′₂ → X–H′ + HH′ (X is the site's own atom), at the dangling bonds in a stack of Al₂O₃ on In₀.₅Ga₀.₅As(110)"], "model": "The clean cell has 262 atoms and is 11.8 × 12.5 Å in the plane. It repeats 18 Å of In₀.₅Ga₀.₅As and 12 Å of amorphous Al₂O₃, with no vacuum. The cell is a periodic stack of 18 Å of In₀.₅Ga₀.₅As(110), at its own r²SCAN lattice in the plane, and 12 Å of amorphous Al₂O₃, of about 3.2 g/cm³. The alloy is ordered, with In and Ga in alternate (110) planes, and Ga in the outer ones. The channel's two faces have 8 Ga–O, 4 As–Al, 2 Ga–H and 2 As–H bonds. The film has just enough oxygen to close every shell. The learned potentials NEP89 and PET-MAD melted the film and cooled it over about 110 ps, with restraints that kept the faces' chosen bonds, the layers and a small dipole, and kept it from crystallising. It was chosen from several such quenches for a clean gap and a weak field in the channel, in r²SCAN. r²SCAN made and undid 12 defects in it, to let it settle, and relaxed its atoms and its period. A real interface has many local structures, and this is only one model. Its faces' As was allowed to bond to the film's metal but not to O, which sets a large dipole. Six As and two Ga atoms there are threefold. In HSE06 the film's bands, and probably its defects' levels with them, lie 1.5 eV lower against the channel than on a cation-terminated (001) face, and the barrier for electrons is 1.2 eV in place of 2.8. Measured barriers are nearer the latter.", "method": "Plane-wave PAW DFT in our DFT code, with waves that fade out about a cutoff of 510 eV and end at 561, the one k-point (¼, ¼, ¼) and 0.01 eV of Gaussian smearing. A model of springs sketched routes for this step, with its possible partners and the sides from which they meet. A learned potential followed those, and proposed 4 routes. The meta-GGA r²SCAN took a single point at each one's top, and relaxed the ends of the lowest 2, with all atoms free in a fixed lattice. It ran a climbing-image nudged elastic band of five inner images on 2 of them, and the one with about the lowest top is given, with a preference for the named bonds and for low ends. The screened hybrid HSE06 then relaxed that route's ends and band again. The values in the double range-separated hybrid HISS are single points on HSE06's structures. The values in r²SCAN+rVV10 and the GGA RPBE are single points on r²SCAN's structures. The periodic images of each stage's fitted dipole are removed by this study's own model of layered dielectrics. Every functional's start, top and end were solved with a search for lower electronic states. This is one step at one site of one model, and another mechanism can be lower. The energies have no vibrations, tunnelling or temperature.", "known_errors": "Against 10 measured activation energies of H₂'s reaction with dangling bonds and of the H's loss, with zero-point terms, HSE06 was 0.35 eV off on average (16% of their size). That missed our marks, but beat predicting no change between like cases. The others' mean misses were: HISS 0.36 eV (17%), r²SCAN 0.39 eV (18%). At the Si and Ge of a channel, its barriers counted from H₂ in the gas were on average 0.33 eV too low (21%), and its energies to free an H atom 0.48 eV too high (18%). Some of the measured barriers count from H₂ dissolved in the oxide, which could move that first error by 0.1 eV (6%) either way. Those are all in Si, SiGe, SiC or SiO₂, and no other material's, passivant's or step's energy was checked. In 162 cases drawn at random, a wider search from another seed found a top over 0.1 eV lower in r²SCAN for 11, by up to 1.05 eV (65% of its barrier). In 124 cases, VASP's r²SCAN barrier on the same structures differed by 0.01 eV on average (0.9%).", "conventions": "The reaction energy is the end's less the start's. Each is this route's own local minimum, with the reactants or the products side by side, and their lowest form can lie well under it. Atoms keep their numbers in the clean stack, but for added ones and the site's own H, which follow those, and z runs across the layers. Each near atom is given in one periodic image, so a bond may cross the cell's edge. An IAO charge is an atom's charge in our DFT code's intrinsic atomic orbitals.", "bonds_in_HSE06": {"broken": ["Ga100–H263", "H264–H265"], "formed": ["Ga100–H264", "Al204–H264", "H263–H265"]}, "barrier_eV": {"HSE06": 0.7, "HISS": 0.8, "r²SCAN": 0.7, "r²SCAN+rVV10": 0.72, "RPBE": 0.67}, "reverse_barrier_eV": {"HSE06": 1.17, "HISS": 1.23, "r²SCAN": 1.18, "r²SCAN+rVV10": 1.2, "RPBE": 1.22}, "reaction_energy_eV": {"HSE06": -0.47, "HISS": -0.43, "r²SCAN": -0.48, "r²SCAN+rVV10": -0.48, "RPBE": -0.55}, "eV over the neutral passivated site alone and H₂ in the gas": {"start": {"HSE06": 0.63, "HISS": 0.59, "r²SCAN": 0.59, "r²SCAN+rVV10": 0.48, "RPBE": 0.93}, "top": {"HSE06": 1.33, "HISS": 1.39, "r²SCAN": 1.29, "r²SCAN+rVV10": 1.2, "RPBE": 1.6}, "end": {"HSE06": 0.15, "HISS": 0.17, "r²SCAN": 0.1, "r²SCAN+rVV10": 0.0, "RPBE": 0.38}}, "agreement_of_the_functionals": {"spread_of_the_barrier": "0.13 eV, or 19% of HSE06's barrier", "all_give_the_reaction_energy_one_sign": true}, "paths": {"HSE06": {"distance_along_it_angstrom": [0.0, 1.77, 3.54, 5.26, 7.17, 7.66, 8.63], "uncorrected_energy_eV": [0.0, 0.47, 0.7, 0.01, -0.41, -0.44, -0.47], "lengths_angstrom": {"Ga100–H263": [1.6, 1.61, 1.69, 2.7, 2.96, 2.91, 3.36], "Ga100–H264": [2.48, 2.43, 2.65, 2.83, 1.71, 1.69, 1.69], "Al204–H264": [2.63, 1.94, 1.74, 1.75, 1.91, 1.89, 1.9], "H263–H265": [2.43, 1.85, 1.11, 0.75, 0.75, 0.75, 0.75], "H264–H265": [0.75, 0.77, 0.88, 2.0, 2.48, 2.62, 2.43]}}, "r²SCAN": {"distance_along_it_angstrom": [0.0, 1.79, 3.53, 5.17, 6.8, 7.88, 8.96], "uncorrected_energy_eV": [0.0, 0.5, 0.7, 0.07, -0.28, -0.47, -0.48], "lengths_angstrom": {"Ga100–H263": [1.59, 1.6, 1.68, 2.65, 2.93, 2.64, 3.35], "Ga100–H264": [2.48, 2.42, 2.65, 2.84, 1.86, 1.68, 1.68], "Al204–H264": [2.65, 1.94, 1.74, 1.75, 1.89, 1.92, 1.9], "H263–H265": [2.44, 1.87, 1.14, 0.75, 0.74, 0.75, 0.75], "H264–H265": [0.74, 0.76, 0.86, 1.94, 2.45, 2.93, 2.42]}}}, "hydrogen's_vibrations_in_r²SCAN": {"moving_atoms_with_all_others_held": ["H263", "H264", "H265"], "harmonic_modes_per_cm": {"start": [187, 486, 502, 558, 581, 631, 736, 1765, 4293], "top": [384, 527, 588, 936, 1049, 1121, 1427, 1533, 2668], "end": [252, 345, 433, 452, 562, 644, 812, 1588, 4255]}, "note": "The top's unstable mode needs atoms that are held here, so it isn't among these, and the top's zero-point term keeps a mode too many.", "zero_point_energy_to_add_eV": {"barrier": {"H": 0.031, "D": 0.022}, "reverse_barrier": {"H": 0.055, "D": 0.039}, "reaction_energy": {"H": -0.025, "D": -0.017}}}, "rates": {"about": "Estimates as (kT/h) exp(−barrier/kT), with any zero-point term above, and with no entropy or tunnelling. They are for atoms that already lie as at that end, so the supply of a reactant isn't in them. A barrier under 0.15 eV has none, nor has a path with no top between its ends, or an end that is held or that lies over a dip. The isotope ratio is from the harmonic partition functions of the modes above. An error of 0.1 eV is a factor of 18 at 125 °C, and of 6 at 400 °C.", "forward at 125 °C": {"log10_per_second": {"HSE06": 3.7, "HISS": 2.4, "r²SCAN": 3.7, "r²SCAN+rVV10": 3.4, "RPBE": 4.0}, "spread_in_decades": 1.6, "rate_over_that_with_D_for_every_moving_H": 1.1}, "forward at 400 °C": {"log10_per_second": {"HSE06": 7.7, "HISS": 6.9, "r²SCAN": 7.7, "r²SCAN+rVV10": 7.5, "RPBE": 7.9}, "spread_in_decades": 1.0, "rate_over_that_with_D_for_every_moving_H": 1.2}, "reverse at 125 °C": {"log10_per_second": {"HSE06": -2.6, "HISS": -3.3, "r²SCAN": -2.7, "r²SCAN+rVV10": -3.0, "RPBE": -3.2}, "spread_in_decades": 0.7, "rate_over_that_with_D_for_every_moving_H": 1.0}, "reverse at 400 °C": {"log10_per_second": {"HSE06": 4.0, "HISS": 3.5, "r²SCAN": 3.9, "r²SCAN+rVV10": 3.8, "RPBE": 3.6}, "spread_in_decades": 0.5, "rate_over_that_with_D_for_every_moving_H": 1.2}}, "electrons_in_HSE06": {"gap of In₀.₅Ga₀.₅As, eV": 0.52, "start": {"iao_charges": {"H263": -0.17, "H264": 0.01, "H265": 0.04, "Ga100": 0.06}}, "top": {"iao_charges": {"H263": -0.14, "H264": -0.16, "H265": 0.14, "Ga100": 0.11}}, "end": {"iao_charges": {"H263": 0.04, "H264": -0.2, "H265": -0.01, "Ga100": 0.15}}}, "ends_in_HSE06": {"start": [{"atom": "H263", "bonds_angstrom": {"Ga100": 1.596}}, {"atom": "H264", "bonds_angstrom": {"H265": 0.748}}, {"atom": "H265", "bonds_angstrom": {"H264": 0.748}}, {"atom": "Ga100", "bonds_angstrom": {"H263": 1.596, "As89": 2.438, "As99": 2.484, "As102": 2.508}, "bond_angles_degrees": [101.4, 101.8, 103.0, 109.9, 116.3, 122.6]}], "end": [{"atom": "H263", "bonds_angstrom": {"H265": 0.751}}, {"atom": "H264", "bonds_angstrom": {"Ga100": 1.691, "Al204": 1.899}, "bond_angles_degrees": [144.9]}, {"atom": "H265", "bonds_angstrom": {"H263": 0.751}}, {"atom": "Ga100", "bonds_angstrom": {"H264": 1.691, "As102": 2.44, "As89": 2.473, "As99": 2.545}, "bond_angles_degrees": [89.7, 103.9, 109.5, 109.7, 109.8, 132.5]}]}, "near_atoms_in_HSE06_angstrom": {"start": {"H265": [1.4, -1.22, -0.9], "H264": [0.74, -1.37, -1.22], "H263": [0.42, 0.92, -0.3], "Ga100": [-0.53, 0.73, -1.57], "Al204": [0.25, -1.88, 1.31], "O203": [1.55, -0.69, 1.32], "O244": [-0.4, 1.56, 1.98], "Al210": [1.26, 0.9, 2.06], "As102": [-2.15, -1.14, -1.15], "Al172": [-1.71, 0.39, 2.26], "O124": [-1.3, -1.35, 2.09], "O111": [-0.12, -3.13, 0.12], "Al153": [-1.5, 2.88, 1.0], "O231": [-2.79, 1.45, 1.44], "As99": [-2.01, 2.72, -1.37], "Ga101": [-1.0, -3.25, -1.57], "O217": [2.68, 1.85, 1.8], "As89": [1.03, 0.73, -3.44], "Al163": [3.45, -1.27, 1.34], "O109": [-0.2, 4.2, 0.62], "In96": [2.47, -1.46, -3.31], "As108": [4.01, -1.6, -1.14], "As86": [0.8, -3.5, -3.3], "In94": [2.67, 2.78, -2.99], "Ga98": [-0.79, 4.81, -1.26], "Al125": [2.73, 3.41, 2.49], "As105": [4.24, 2.77, -0.85]}, "top, those over 0.1 Å from the start": {"H265": [0.0, 0.0, 0.0], "H264": [-0.56, -0.54, 0.42], "H263": [0.47, 0.78, -0.63], "Ga100": [-0.63, 0.7, -1.91], "O203": [1.67, -0.68, 1.37], "As102": [-2.2, -1.14, -1.31], "O124": [-1.3, -1.45, 2.25], "O111": [-0.05, -3.06, 0.07], "As89": [1.08, 0.74, -3.6]}, "end, those over 0.1 Å from the start": {"H265": [0.94, 1.92, -0.43], "H264": [-0.11, -0.24, -0.09], "H263": [1.66, 2.06, -0.28], "Ga100": [-0.83, 0.2, -1.55], "Al204": [0.27, -1.69, 1.08], "O203": [1.68, -0.59, 1.3], "As102": [-2.52, -1.53, -1.23], "O111": [-0.04, -3.04, -0.03], "As99": [-1.9, 2.5, -1.32], "Ga101": [-1.03, -3.39, -1.63], "O217": [2.73, 1.92, 1.84], "As89": [0.92, 0.53, -3.27], "In96": [2.42, -1.59, -3.22], "As86": [0.78, -3.63, -3.32], "In94": [2.61, 2.64, -2.97], "Ga98": [-0.77, 4.7, -1.26]}}, "other_routes_in_r²SCAN": ["Its top lies 0.11 eV over the given one's."], "run_times": ["r²SCAN relaxation in our DFT code (262 atoms): 150 s on 16 vCPUs (AMD EPYC).", "r²SCAN single point with a search for lower states in our DFT code, 4 runs (262 to 264 atoms): 126 to 235 s each on 32 vCPUs (AMD EPYC, AMD EPYC 9755).", "sketches of the reaction's routes from a model of springs: 3 s on 2 vCPUs (AMD EPYC).", "searches for saddles and their ends with a learned potential, and not DFT (264 atoms): 26 s on one shared H100.", "r²SCAN single point in our DFT code, 4 runs (264 atoms): 134 to 212 s each on 16 vCPUs (Intel Xeon, Intel Xeon 6975P-C).", "r²SCAN relaxation of a reaction's end in our DFT code, 4 runs (264 atoms): 349 to 1,335 s each on 16 vCPUs (Intel Xeon, Intel Xeon 6975P-C).", "r²SCAN elastic band in our DFT code, 2 runs (264 atoms): 1,222 to 1,531 s each on 32 vCPUs (AMD EPYC).", "HSE06 relaxation in our DFT code (262 atoms): 30 s on one H200.", "HSE06 single point with a search for lower states in our DFT code (262 atoms): 59 s on one H200.", "HSE06 relaxation of a reaction's end in our DFT code, 2 runs (264 atoms): 271 to 274 s each on 32 vCPUs (AMD EPYC).", "HSE06 elastic band in our DFT code (264 atoms): 176 s on one H100.", "HSE06 single point with a search for lower states in our DFT code, 3 runs (264 atoms): 55 to 56 s each on one H100.", "HISS single point with a search for lower states in our DFT code, 4 runs (262 to 264 atoms): 70 to 85 s each on one H100.", "RPBE single point with a search for lower states in our DFT code, 4 runs (262 to 264 atoms): 98 to 272 s each on 32 vCPUs (AMD EPYC, AMD EPYC 9755, Intel Xeon).", "r²SCAN+rVV10 single point with a search for lower states in our DFT code, 4 runs (262 to 264 atoms): 115 to 371 s each on 32 vCPUs (AMD EPYC, AMD EPYC 9755, Intel Xeon).", "r²SCAN displacements of hydrogen in our DFT code, 3 runs (264 atoms): 1,210 to 1,271 s each on 16 vCPUs (Intel Xeon 6975P-C)."]}